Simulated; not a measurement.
{"formula": "Co2Ta9S6", "space_group": "P-62m", "property": "dilute substitutional solute", "of": {"solute": "N", "on_the_site_of": "S"}, "method": {"name": "r²SCAN supercell, relaxed in a fixed cell and corrected for its strain", "program": "dft", "known_error": "In pure non-magnetic metals, plain r²SCAN missed 22 measured heats of solution by 0.13 eV on average and up to 0.5, 32 changes of volume by 0.6 Å³ and up to 3.8, with transition metals' the worst, and 18 bindings with a vacancy by 0.07 eV and up to 0.2, and all three heats at saturation were 0.3 to 0.7 eV too high; no compound was checked; no magnet was checked in this functional."}, "notes": ["An element's sites are numbered in the order in which the structure lists them.", "The values leave out spin–orbit coupling.", "The remaining notes are on the crystal's structure and ground state.", "A measured crystal that otherwise matches it is reported with a distortion to a lower symmetry, which the calculated one lacks.", "r²SCAN can give a metal moments that are too large, or that the real one lacks, and can choose the wrong order."], "caution": "The crystal's structure or ground state is in some doubt; see the notes after the results.", "structure": {"cell": {"a": 10.224, "c": 3.346}, "sites": [["Co", "2c", "1/3", "2/3", 0], ["Ta", "3f", 0.4556, 0, 0], ["Ta", "6k", 0.2002, 0.737, 0.5], ["S", "3f", 0.7037, 0, 0], ["S", "3g", 0.2728, 0, 0.5]], "relaxed_in": "r²SCAN", "starting_structure": "a calculated one from the Materials Project"}, "values": {"replaces": "S", "site": ["S", "3f", 0.7037, 0, 0], "heat_of_solution_from_its_element_eV": -1.65, "chemical_potential_of_the_replaced_atom_for_that_heat_from_its_element_eV": -2.12, "heat_of_solution_at_saturation_eV": 1.17, "change_of_volume_Å3_per_solute_atom": -8.9}, "ground_state": {"method": "r²SCAN", "program": "dft", "energy_above_hull_meV_per_atom": 0, "magnetic_order": "antiferromagnetic"}, "notes_on_the_results": {"notes": ["One atom of N took the place of one of S in an antiferromagnetic supercell of 68 atoms that repeats every 10.8 Å, and the atoms were relaxed in the fixed cell. Each of four unlike sites was calculated.", "Its heat of solution on S1 is −1.65 eV, counted from N₂ molecules, so dissolving it gives off heat. That is for the growth of the host that favours the solute most, with a chemical potential, counted from the element at 0 K, of −2.12 eV for S, in equilibrium with solid Ta₃S₂ from the Materials Project and solid Ta₂Co from the Materials Project. The heat would be −1.65 eV on S2, −1.63 eV on S1 and −1.61 eV on S2. At saturation the heat on S1 is 1.17 eV, with chemical potentials, counted from the elements at 0 K, of −2.54 eV for N and −1.84 eV for S, in equilibrium with solid Ta₂N from the Materials Project, solid Ta₅S₈ (structure by analogy) and solid Ta₄Co₂N from the Materials Project. That heat depends on how stable solid Ta₅S₈ really is, for which only a predicted structure was used. The higher the heat at saturation, the less dissolves there. The other elements' sites weren't calculated, and may be cheaper.", "With the N on S1, relaxing moves the nearest atoms: 5 Ta by between 0.25 Å inwards and 0.12 Å outwards. The N ends 0.51 Å off the site, and as nearest neighbours has 5 Ta at 2.15 to 2.28 Å. By the cell's stress and the host's bulk modulus, each atom of N would shrink the crystal by 8.9 Å³, or 50% of a mean atom's volume. For the fixed cell's strain, 0.02 eV has been taken off its energy there. The N itself has next to no moment. The cell has a net moment of 0.59 μB.", "On S2 the N would change the volume by −6.3 Å³, and has 4 Ta at 2.05 to 2.18 Å. On S1 it would change the volume by −9.0 Å³, ends 0.52 Å off the site, and has 5 Ta at 2.14 to 2.26 Å. On S2 it would change the volume by −6.4 Å³, and has 4 Ta at 2.06 to 2.17 Å.", "No site between the atoms was calculated. Each cell was relaxed again after the N had been pushed 0.3 Å off its place, so that no symmetry could hold it. That gained no more than 0.02 eV. A lower form may still have been missed. Zero-point motion and the entropy of vibrations are left out.", "The remaining notes are on the crystal's structure and ground state.", "In its magnetic order, a distortion shifts atoms by up to 0.01 Å, which is averaged out in the structure that is given."]}, "run_times": {"this_property": ["Choice of a supercell: 1 s on 16 vCPUs (AMD EPYC).", "r²SCAN single point, 7 runs (spin-polarised): from 5.5 min (34 atoms, 288 k-points) to 13 min (68 atoms, 144 k-points) on 16 vCPUs (AMD EPYC), summing to 59 min.", "r²SCAN relaxation in a fixed cell, 12 runs (68 atoms, 16 k-points, spin-polarised): from 1.9 min (5 steps) to 4.6 min (7 steps) on 16 vCPUs, summing to 38 min.", "Together these used 26 vCPU-hours.", "Its runs, timed or not, include those on the perfect crystal, but not any shared ones behind its elements' energies and its competing phases."]}}